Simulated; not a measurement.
{"formula": "CaCuW2O8", "space_group": "P-1", "property": "Bader charges", "method": {"name": "r²SCAN+U (U = 3 eV on Cu and 3 eV on W), with Bader's analysis of the density", "program": "our DFT code", "known_error": "In our tests on over 100 crystals, our DFT code's and VASP's mean charges of an element differed by 0.01 e in the median, and by about 0.3 e at most, in perchlorates, where our DFT code's match a calculation with all the electrons."}, "notes": ["Sites are numbered by element in the order of the structure's list, and are given only where an element's atoms differ by 0.05 e or more.", "A Bader charge is not an oxidation state: in a salt it's usually smaller, and in an alloy it also counts how the atoms share the space.", "Our own script averages the atoms' charges, and gives any maximum of the density on a bond between two like atoms of a non-metal or metalloid to those atoms.", "The values leave out spin–orbit coupling.", "The remaining notes are on the crystal's structure and ground state.", "In our tests on ten oxides and oxychlorides of divalent Cu, the gap in r²SCAN with a U missed measured ones by 0.4 eV on average, and was from 1.0 too narrow to 0.4 too wide.", "r²SCAN+U can choose the wrong magnetic order, or give one to a crystal that really has none."], "structure": {"cell": {"a": 4.867, "b": 5.945, "c": 6.105, "alpha": 68.47, "beta": 88.54, "gamma": 67.98}, "sites": [["Ca", "1a", 0, 0, 0], ["Cu", "1f", 0.5, 0, 0.5], ["W", "2i", 0.2449, 0.5191, 0.6725], ["O", "2i", 0.161, 0.2985, 0.4873], ["O", "2i", 0.2023, 0.3034, 0.9446], ["O", "2i", 0.2851, 0.7813, 0.7332], ["O", "2i", 0.3571, 0.6995, 0.3235]], "relaxed_in": "r²SCAN+U (U = 3 eV on Cu and 3 eV on W)", "starting_structure": "a calculated one from the Alexandria database"}, "values": {"mean_charges_e": {"Ca": 1.67, "Cu": 1.29, "W": 3.15, "O": -1.16}, "charges_of_unlike_sites_e": {"O1": -1.21, "O2": -1.07, "O3": -1.12, "O4": -1.24}, "mean_basin_volumes_Å3": {"Ca": 12.1, "Cu": 10.9, "W": 9.0, "O": 13.8}}, "ground_state": {"method": "r²SCAN+U", "program": "our DFT code", "energy_above_hull_meV_per_atom": 36, "magnetic_order": "antiferromagnetic"}, "run_times": {"this_property": ["Our DFT code, r²SCAN+U single point with Bader charges (24 atoms, 144 k-points, spin-polarised): 90 s on 16 vCPUs (AMD EPYC)."]}}